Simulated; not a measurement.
{"series": "Permittivity and gap: perovskite SrMO₃ with 1 Zn for M and 2 La for Sr in 8 formula units, in the lowest arrangement found, stress-free", "what_changes": "M", "about": "These values are gathered from the members' own records, and the series may have further members that aren't given here. A pair of members is compared in the methods that have both. The methods disagree on it if two put it in opposite orders, each by more than any stated margin, and it's otherwise too close to tell if one is within that margin. Signs are counted likewise. A percentage is null where the mean size is within the margin. Agreement between methods doesn't show that they're right.", "quantities": [{"quantity": "1000 over the mean static permittivity", "methods_and_checks": [{"for": ["Hf", "Zr"], "about": "DFT in VASP at 0 K, in small ordered cells, from structures that the learned potential PET-MAD proposed. Each functional has its own relaxations. A ferroelectric cell's permittivity is that of one frozen domain. So a dopant or strain that makes it more polar can lower it here, and yet raise it at room temperature, by bringing the Curie point nearer. No such permittivity has a check against measurements. Of the checks against measurements that bear on such cells, r²SCAN+rVV10 passed 2 and missed 1, as the members' records say. It missed the check of changes with doping and alloying. A doped cell is one arrangement in one shape of cell, either of which can decide the sign of a change."}, {"for": ["Ti"], "about": "DFT in VASP at 0 K, in small ordered cells, from structures that the learned potential PET-MAD proposed. Each functional has its own relaxations. A ferroelectric cell's permittivity is that of one frozen domain. So a dopant or strain that makes it more polar can lower it here, and yet raise it at room temperature, by bringing the Curie point nearer. No such permittivity has a check against measurements. Of the checks against measurements that bear on such cells, r²SCAN+rVV10 passed 2 and missed 3, as the members' records say. It missed the check of changes with doping and alloying. A doped cell is one arrangement in one shape of cell, either of which can decide the sign of a change. Undoped SrTiO₃ is slightly ferroelectric here in r²SCAN+rVV10 and PBEsol, but not in the LDA, so a change that undoes this can raise its permittivity. The real crystal isn't polar even when cold, because of its ions' quantum motion, which is left out here."}], "members": [{"member": "Hf", "note": "As the cell repeats, its added La and Zn atoms form endless rows of sites under 4 Å apart. By formal charges, its ions' shifts give a polarisation in µC/cm² of 4.1 in r²SCAN+rVV10, 4.7 in PBEsol and 4.4 in the LDA.", "r²SCAN+rVV10": 36.6, "PBEsol": 33.9, "LDA": 36.2}, {"member": "Ti", "note": "As the cell repeats, its added La and Zn atoms form endless rows of sites under 4 Å apart. By formal charges, its ions' shifts give a polarisation in µC/cm² of 10.6 in r²SCAN+rVV10, 13.5 in PBEsol and 8.7 in the LDA. Its own record lists a doubt.", "r²SCAN+rVV10": 6.7, "PBEsol": 8.5, "LDA": 7.0}, {"member": "Zr", "note": "As the cell repeats, its added La and Zn atoms form endless rows of sites under 4 Å apart. By formal charges, its ions' shifts give a polarisation in µC/cm² of 4.3 in r²SCAN+rVV10, 4.8 in PBEsol and 4.6 in the LDA. Its own record lists a doubt.", "r²SCAN+rVV10": 30.9, "PBEsol": 28.8, "LDA": 31.7}], "agreement": {"margin": 0.5, "all methods": {"on_each_member's_sign": {"agree": 3, "disagree": 0}, "on_each_pair's_order": {"agree": 3, "disagree": 0}}, "PBEsol against r²SCAN+rVV10": {"on_each_member's_sign": {"agree": 3, "disagree": 0}, "on_each_pair's_order": {"agree": 3, "disagree": 0}, "mean_difference": -1.0, "mean_absolute_difference_as_percent_of_the_mean_size": 8.9, "mean_absolute_difference_in_changes_between_members_as_percent_of_their_mean_size": 15.1}, "LDA against r²SCAN+rVV10": {"on_each_member's_sign": {"agree": 3, "disagree": 0}, "on_each_pair's_order": {"agree": 3, "disagree": 0}, "mean_difference": 0.233, "mean_absolute_difference_as_percent_of_the_mean_size": 2.0, "mean_absolute_difference_in_changes_between_members_as_percent_of_their_mean_size": 4.0}}}, {"quantity": "the permittivity between fields of ±1 MV/cm along the most polarisable axis", "methods_and_checks": [{"for": ["Hf", "Zr"], "about": "DFT in VASP at 0 K, in small ordered cells, from structures that the learned potential PET-MAD proposed. Each functional has its own relaxations. For such cells it has no check against measurements. A doped cell is one arrangement in one shape of cell, either of which can decide the sign of a change."}, {"for": ["Ti"], "about": "DFT in VASP at 0 K, in small ordered cells, from structures that the learned potential PET-MAD proposed. Each functional has its own relaxations. Of the checks against measurements that bear on such cells, r²SCAN+rVV10 passed none and missed 1, as the members' records say. A doped cell is one arrangement in one shape of cell, either of which can decide the sign of a change."}], "members": [{"member": "Hf", "note": "As the cell repeats, its added La and Zn atoms form endless rows of sites under 4 Å apart.", "r²SCAN+rVV10": 27.4, "PBEsol": 30.1, "LDA": 28.3}, {"member": "Ti", "note": "As the cell repeats, its added La and Zn atoms form endless rows of sites under 4 Å apart. The field switches it in r²SCAN+rVV10 and PBEsol. Its own record lists a doubt.", "r²SCAN+rVV10": 179.0, "PBEsol": 182.0, "LDA": 151.0}, {"member": "Zr", "note": "As the cell repeats, its added La and Zn atoms form endless rows of sites under 4 Å apart. Its own record lists a doubt.", "r²SCAN+rVV10": 32.7, "PBEsol": 35.7, "LDA": 32.8}], "agreement": {"margin": 4.5, "all methods": {"on_each_member's_sign": {"agree": 3, "disagree": 0}, "on_each_pair's_order": {"agree": 2, "disagree": 0, "too_close_to_tell": 1}}, "PBEsol against r²SCAN+rVV10": {"on_each_member's_sign": {"agree": 3, "disagree": 0}, "on_each_pair's_order": {"agree": 3, "disagree": 0}, "mean_difference": 2.9, "mean_absolute_difference_as_percent_of_the_mean_size": 3.6, "mean_absolute_difference_in_changes_between_members_as_percent_of_their_mean_size": 0.2}, "LDA against r²SCAN+rVV10": {"on_each_member's_sign": {"agree": 3, "disagree": 0}, "on_each_pair's_order": {"agree": 2, "disagree": 0, "too_close_to_tell": 1}, "mean_difference": -9.0, "mean_absolute_difference_as_percent_of_the_mean_size": 12.1, "mean_absolute_difference_in_changes_between_members_as_percent_of_their_mean_size": 19.1}}}, {"quantity": "the gap, in eV", "methods_and_checks": ["DFT in VASP at 0 K, in small ordered cells, from structures that the learned potential PET-MAD proposed. Each functional has its own relaxations, but for the hybrids and any G₀W₀, which are on the r²SCAN+rVV10 structures. Of the checks against measurements that bear on such cells, HSE06 passed 1 and missed none, as the members' records say. A doped cell is one arrangement in one shape of cell, either of which can decide the sign of a change."], "members": [{"member": "Hf", "note": "As the cell repeats, its added La and Zn atoms form endless rows of sites under 4 Å apart.", "r²SCAN+rVV10": 3.85, "PBEsol": 3.36, "LDA": 3.23, "HSE06": 5.13, "dielectric-dependent hybrid": 5.58}, {"member": "Ti", "note": "As the cell repeats, its added La and Zn atoms form endless rows of sites under 4 Å apart. Its own record lists a doubt.", "r²SCAN+rVV10": 1.94, "PBEsol": 1.68, "LDA": 1.43, "HSE06": 3.23, "dielectric-dependent hybrid": 3.19}, {"member": "Zr", "note": "As the cell repeats, its added La and Zn atoms form endless rows of sites under 4 Å apart. Its own record lists a doubt.", "r²SCAN+rVV10": 3.45, "PBEsol": 2.97, "LDA": 2.89, "HSE06": 4.68, "dielectric-dependent hybrid": 5.04}], "agreement": {"margin": 0.02, "all methods": {"on_each_member's_sign": {"agree": 3, "disagree": 0}, "on_each_pair's_order": {"agree": 3, "disagree": 0}}, "PBEsol against r²SCAN+rVV10": {"on_each_member's_sign": {"agree": 3, "disagree": 0}, "on_each_pair's_order": {"agree": 3, "disagree": 0}, "mean_difference": -0.41, "mean_absolute_difference_as_percent_of_the_mean_size": 13.3, "mean_absolute_difference_in_changes_between_members_as_percent_of_their_mean_size": 12.0}, "LDA against r²SCAN+rVV10": {"on_each_member's_sign": {"agree": 3, "disagree": 0}, "on_each_pair's_order": {"agree": 3, "disagree": 0}, "mean_difference": -0.563, "mean_absolute_difference_as_percent_of_the_mean_size": 18.3, "mean_absolute_difference_in_changes_between_members_as_percent_of_their_mean_size": 5.8}, "HSE06 against r²SCAN+rVV10": {"on_each_member's_sign": {"agree": 3, "disagree": 0}, "on_each_pair's_order": {"agree": 3, "disagree": 0}, "mean_difference": 1.27, "mean_absolute_difference_as_percent_of_the_mean_size": 41.1, "mean_absolute_difference_in_changes_between_members_as_percent_of_their_mean_size": 3.1}, "dielectric-dependent hybrid against r²SCAN+rVV10": {"on_each_member's_sign": {"agree": 3, "disagree": 0}, "on_each_pair's_order": {"agree": 3, "disagree": 0}, "mean_difference": 1.52, "mean_absolute_difference_as_percent_of_the_mean_size": 49.5, "mean_absolute_difference_in_changes_between_members_as_percent_of_their_mean_size": 25.1}}}]}